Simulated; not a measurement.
{"material": "amorphous SiO₂/largely crystalline HfO₂ with an oxide layer of 75% Sn and 25% Ge", "family": "dipole layers between amorphous silica and largely crystalline hafnia", "design": {"dopant": "Sn", "codopant": "Ge", "share": 25}, "added_cations_1e14_per_cm2": {"Ge": 1.81, "Sn": 5.44}, "method": "Learned potentials made this structure. NEP89 quenched the two films, and PET-MAD relaxed them, and then, with every mass set to 25 u, melted the middle of the stack at 5000 K, held it at 3200 K for 4.5 ps, cooled it to 1400 K in 9 ps and then to 100 K, and relaxed it. r²SCAN at 500 eV (PAW, Γ point, dipole correction) then relaxed it for up to 12 steps, towards 0.12 eV/Å. Atoms tagged 0 stayed where the potentials put them, and those tagged 2 moved as one body. The undoped stacks' and crystalline oxides' values were calculated beforehand in the DFT code, with the same PAW files. A threshold shift is the vacuum step of a blank, which is the same stack with a layer of HfO₂, less this stack's.", "check_against_measurements": "This method missed its check: for six elements, differences between mean shifts were 0.32 V off, where 0.25 was allowed and predicting no change gives 0.44. That supports a large change's direction, and not its size. The other quantities are unchecked. No measured shift was compared for Ge. No measured shift was compared for Sn.", "limits": "There is no silicon channel, gate metal or fixed charge, and the layer was put at the interface by hand. The potentials have no explicit long-range electrostatics. PET-MAD's energies favour large dipoles more than r²SCAN's do, so it probably exaggerates differences between layers. The slab's free faces can set its gap. The melt's height is fixed by an assumed volume for each oxide, which the added thickness mostly repeats.", "note": "This is one small glass. Its step scatters from glass to glass by 0.6 to 1.2 V, depending on the layer, so only the mean of many is a prediction. A state's shares are as the DFT code divides it among the atoms, and another division would give other shares.", "zero_of_the_shifts": "The blank only adds HfO₂ to HfO₂, which should shift nothing, yet its vacuum step lies 0.26 ± 0.05 V from that of the stack with no layer, for an unknown cause. So the zero of these shifts is unsure by about that much, and those from the blank were mostly more negative than the measured ones.", "threshold_shift_of_all_cells_V": {"mean": 0.03, "standard_error": 0.074, "cells": 123, "mean_from_the_stack_with_no_layer": 0.295}, "r2SCAN": {"vacuum_step_hafnia_less_silica_eV": -1.29, "slab_gap_eV": 2.806, "highest_filled_state_shares": {"Si": 0.0, "O": 0.95, "Hf": 0.05, "Ge": 0.0, "Sn": 0.0}, "lowest_empty_state_shares": {"Si": 0.04, "O": 0.58, "Hf": 0.02, "Ge": 0.03, "Sn": 0.33}, "threshold_shift_V": -0.627, "largest_force_left_eV_per_angstrom": 0.103, "dopants": {"Ge": {"effective_coordination_number": 3.91, "oxygen_bond_angstrom": 1.754, "share_of_its_oxygens_on_Si": 0.12, "share_of_its_oxygens_on_Hf": 0.5}, "Sn": {"effective_coordination_number": 4.95, "oxygen_bond_angstrom": 2.024, "share_of_its_oxygens_on_Si": 0.54, "share_of_its_oxygens_on_Hf": 0.38}}, "Si_O_Si_bridges": 39, "oxygens_on_one_Si": 18, "O_O_bonds": 0}, "structure_from_the_learned_potentials": {"cell_angstrom": [10.5, 10.5, 29.0], "elements": "Si Si O O Si O Si O O O O O Si O O O Si O O O O Si O O Si O O O O O Si O O O O O O Si O O Si O O O Si O O O O O O Si O Si O O O Si O Si Si O Si Si Si Si Si O Si O Si O O O O Hf O Hf O O Hf O O Hf Hf Hf O Hf Hf O Hf O O O O O O O O Hf Hf O O O Hf Hf O Hf O O O O O Hf O O Hf Hf O O O Hf O O O O O Hf O O O Hf Hf O O O O Hf Hf Hf O O O O O O O O Ge Sn Sn O O O Ge O O O O O O Sn Sn Sn Sn O O O", "tags": "111011001010100101001111001110011000111011100111001000000111101000000110222122221111121121111222212122212212221121122211112111211122212211212121111111111111111111111111", "positions_angstrom": [[8.547, 8.3, 10.998], [2.6, 3.887, 17.886], [9.48, 7.526, 9.914], [8.092, 8.083, 7.62], [0.113, 2.746, 9.049], [1.917, 9.671, 12.666], [3.524, 4.917, 7.646], [3.116, 3.634, 6.701], [2.454, 9.245, 10.181], [4.098, 6.416, 5.154], [5.91, 1.988, 11.783], [0.769, 2.7, 5.725], [2.304, 8.519, 11.608], [2.774, 8.664, 6.124], [2.64, 6.227, 7.287], [7.01, 7.758, 10.929], [5.498, 5.743, 5.786], [8.723, 2.734, 14.05], [1.29, 6.825, 5.198], [4.812, 10.078, 5.718], [4.901, 10.31, 10.605], [5.382, 2.988, 10.6], [5.842, 10.087, 15.434], [4.55, 0.014, 13.193], [6.309, 0.128, 5.912], [5.06, 5.32, 7.293], [8.797, 9.826, 10.596], [1.186, 7.334, 11.736], [3.186, 4.333, 9.085], [6.863, 2.955, 7.355], [2.055, 2.389, 6.681], [5.233, 2.129, 9.193], [2.402, 5.728, 13.521], [10.346, 6.828, 7.539], [1.585, 2.335, 8.239], [8.13, 5.674, 8.633], [1.102, 3.38, 10.312], [8.914, 0.867, 10.316], [7.652, 1.46, 9.547], [6.619, 6.899, 5.73], [2.706, 3.032, 10.001], [10.244, 1.236, 9.533], [8.117, 5.314, 11.608], [3.594, 10.123, 8.153], [2.75, 7.057, 5.893], [9.248, 3.682, 10.158], [6.476, 4.097, 10.136], [5.748, 8.021, 13.702], [6.418, 1.572, 5.153], [9.166, 7.465, 5.298], [8.597, 8.273, 15.476], [3.431, 10.082, 6.547], [10.021, 4.987, 5.788], [7.791, 7.989, 6.013], [2.642, 0.963, 6.183], [6.151, 4.342, 5.179], [6.517, 0.387, 7.497], [0.98, 6.358, 13.036], [9.076, 1.554, 11.814], [3.482, 10.429, 9.739], [5.57, 0.401, 11.97], [9.66, 3.036, 7.708], [7.959, 4.781, 10.062], [9.029, 7.041, 8.46], [10.364, 6.546, 5.928], [6.956, 3.012, 5.722], [6.589, 1.735, 8.383], [8.534, 3.008, 5.326], [9.867, 3.431, 6.133], [7.478, 6.002, 14.709], [5.012, 9.39, 14.29], [7.341, 9.453, 5.46], [5.899, 7.463, 23.841], [8.291, 9.212, 21.834], [3.091, 0.462, 23.788], [2.887, 5.885, 19.83], [5.57, 2.212, 22.03], [9.708, 0.459, 22.319], [5.898, 0.463, 23.841], [3.042, 9.213, 21.831], [2.645, 9.661, 16.561], [0.688, 8.883, 16.373], [9.463, 3.897, 19.966], [5.111, 1.45, 18.624], [7.945, 2.685, 16.134], [7.042, 9.212, 23.418], [1.704, 7.431, 19.635], [8.465, 2.156, 19.671], [4.457, 7.462, 22.314], [8.66, 4.595, 16.64], [0.18, 8.214, 18.524], [3.407, 5.357, 17.822], [8.332, 0.672, 15.609], [5.57, 5.712, 22.029], [3.041, 2.213, 21.832], [0.649, 0.459, 23.844], [3.041, 5.716, 21.832], [4.26, 7.445, 20.167], [8.339, 3.963, 23.793], [6.471, 5.176, 19.889], [1.794, 5.709, 23.419], [5.898, 3.963, 23.843], [0.319, 9.211, 22.031], [3.675, 2.72, 18.04], [7.044, 5.712, 23.419], [1.794, 2.21, 23.419], [1.658, 9.719, 18.512], [7.043, 2.211, 23.419], [0.649, 3.96, 23.847], [3.089, 3.962, 23.787], [6.4, 5.511, 17.864], [9.992, 6.399, 17.72], [8.291, 2.213, 21.835], [3.325, 9.191, 19.54], [6.625, 1.551, 17.217], [3.091, 7.463, 23.79], [9.706, 7.46, 22.319], [4.458, 3.963, 22.315], [4.34, 0.367, 20.206], [4.047, 10.481, 17.753], [6.665, 3.014, 19.521], [10.231, 4.296, 18.031], [0.319, 5.71, 22.032], [4.684, 5.889, 15.388], [0.975, 2.486, 12.995], [9.629, 7.842, 20.172], [0.318, 2.21, 22.034], [7.198, 9.941, 16.868], [5.555, 5.462, 13.006], [9.249, 2.452, 17.792], [0.65, 7.46, 23.844], [1.795, 9.209, 23.418], [9.706, 3.96, 22.32], [6.655, 10.224, 18.858], [8.34, 7.462, 23.794], [8.34, 0.461, 23.792], [4.602, 4.59, 20.141], [7.859, 8.888, 19.858], [4.458, 0.464, 22.316], [8.15, 6.642, 16.681], [5.569, 9.213, 22.028], [9.161, 0.37, 20.183], [8.291, 5.714, 21.834], [6.485, 7.888, 16.914], [3.898, 3.387, 11.12], [6.988, 10.328, 12.6], [2.264, 0.653, 15.344], [3.662, 8.632, 14.921], [10.194, 8.648, 14.918], [9.878, 3.445, 12.25], [7.216, 6.813, 12.708], [0.506, 7.273, 14.298], [8.876, 7.985, 12.583], [3.529, 8.034, 17.671], [6.038, 4.949, 14.654], [6.948, 7.137, 19.878], [1.324, 3.76, 16.899], [3.725, 7.849, 11.968], [6.214, 3.413, 15.318], [2.851, 1.376, 10.107], [1.672, 4.311, 19.242], [8.4, 0.772, 13.599], [1.423, 0.746, 13.617], [4.881, 6.702, 17.235], [3.998, 6.822, 13.606], [8.734, 8.854, 17.967], [10.137, 10.188, 13.948], [10.421, 5.186, 12.843]]}, "structure_after_r2SCAN": {"cell_angstrom": [10.5, 10.5, 29.0], "elements": "Si Si O O Si O Si O O O O O Si O O O Si O O O O Si O O Si O O O O O Si O O O O O O Si O O Si O O O Si O O O O O O Si O Si O O O Si O Si Si O Si Si Si Si Si O Si O Si O O O O Hf O Hf O O Hf O O Hf Hf Hf O Hf Hf O Hf O O O O O O O O Hf Hf O O O Hf Hf O Hf O O O O O Hf O O Hf Hf O O O Hf O O O O O Hf O O O Hf Hf O O O O Hf Hf Hf O O O O O O O O Ge Sn Sn O O O Ge O O O O O O Sn Sn Sn Sn O O O", "tags": "111011001010100101001111001110011000111011100111001000000111101000000110222122221111121121111222212122212212221121122211112111211122212211212121111111111111111111111111", "positions_angstrom": [[8.535, 8.326, 10.966], [2.558, 4.158, 17.772], [9.478, 7.526, 9.91], [8.092, 8.083, 7.62], [0.122, 2.748, 9.029], [1.864, 9.527, 12.69], [3.524, 4.917, 7.646], [3.116, 3.634, 6.701], [2.424, 9.272, 10.175], [4.098, 6.416, 5.154], [5.907, 2.011, 11.755], [0.769, 2.7, 5.725], [2.291, 8.457, 11.551], [2.774, 8.664, 6.124], [2.64, 6.227, 7.287], [6.985, 7.831, 10.885], [5.498, 5.743, 5.786], [8.79, 2.783, 13.953], [1.29, 6.825, 5.198], [4.812, 10.078, 5.718], [4.907, 10.324, 10.559], [5.371, 3.013, 10.579], [5.738, 10.24, 15.376], [4.495, 0.046, 13.106], [6.309, 0.128, 5.912], [5.06, 5.32, 7.293], [8.797, 9.832, 10.519], [1.191, 7.258, 11.661], [3.172, 4.339, 9.083], [6.863, 2.955, 7.355], [2.055, 2.389, 6.681], [5.227, 2.143, 9.177], [2.398, 5.756, 13.531], [10.346, 6.828, 7.539], [1.585, 2.335, 8.239], [8.13, 5.674, 8.633], [1.088, 3.399, 10.291], [8.922, 0.87, 10.274], [7.654, 1.484, 9.541], [6.619, 6.899, 5.73], [2.697, 3.045, 10.005], [10.253, 1.236, 9.496], [8.077, 5.392, 11.58], [3.594, 10.123, 8.153], [2.75, 7.057, 5.893], [9.224, 3.701, 10.178], [6.46, 4.122, 10.127], [5.719, 8.104, 13.655], [6.418, 1.572, 5.153], [9.166, 7.465, 5.298], [8.6, 8.344, 15.402], [3.431, 10.082, 6.547], [10.021, 4.987, 5.788], [7.791, 7.989, 6.013], [2.642, 0.963, 6.183], [6.151, 4.342, 5.179], [6.517, 0.387, 7.497], [0.976, 6.343, 13.003], [9.098, 1.538, 11.768], [3.472, 10.44, 9.733], [5.562, 0.425, 11.926], [9.66, 3.036, 7.708], [7.944, 4.804, 10.066], [9.029, 7.041, 8.46], [10.364, 6.546, 5.928], [6.956, 3.012, 5.722], [6.589, 1.735, 8.383], [8.534, 3.008, 5.326], [9.867, 3.431, 6.133], [7.437, 6.061, 14.6], [4.967, 9.459, 14.243], [7.341, 9.453, 5.46], [5.756, 7.764, 23.754], [8.148, 9.513, 21.747], [2.948, 0.763, 23.702], [2.8, 6.167, 19.74], [5.427, 2.514, 21.943], [9.565, 0.76, 22.232], [5.755, 0.764, 23.755], [2.899, 9.515, 21.745], [2.584, 9.808, 16.483], [0.672, 8.972, 16.256], [9.342, 4.207, 19.869], [5.024, 1.676, 18.525], [8.001, 2.797, 16.06], [6.9, 9.513, 23.332], [1.584, 7.667, 19.498], [8.348, 2.457, 19.57], [4.314, 7.764, 22.228], [8.654, 4.728, 16.501], [0.061, 8.455, 18.426], [3.319, 5.653, 17.713], [8.268, 0.777, 15.522], [5.427, 6.013, 21.942], [2.898, 2.515, 21.745], [0.506, 0.76, 23.758], [2.898, 6.017, 21.746], [4.128, 7.743, 20.114], [8.196, 4.265, 23.706], [6.418, 5.452, 19.844], [1.651, 6.011, 23.333], [5.755, 4.265, 23.756], [0.176, 9.512, 21.945], [3.67, 3.029, 17.931], [6.901, 6.013, 23.333], [1.651, 2.512, 23.333], [1.563, 9.937, 18.391], [6.9, 2.513, 23.333], [0.506, 4.262, 23.761], [2.946, 4.264, 23.701], [6.399, 5.698, 17.786], [9.853, 6.618, 17.649], [8.148, 2.515, 21.748], [3.243, 9.484, 19.446], [6.731, 1.728, 17.269], [2.948, 7.764, 23.704], [9.564, 7.761, 22.233], [4.315, 4.265, 22.228], [4.224, 0.68, 20.116], [3.884, 10.801, 17.649], [6.547, 3.268, 19.459], [10.2, 4.525, 17.946], [0.176, 6.012, 21.946], [4.692, 5.966, 15.357], [1.052, 2.454, 12.828], [9.505, 8.12, 20.087], [0.175, 2.512, 21.948], [7.104, 10.097, 16.813], [5.496, 5.521, 12.95], [9.28, 2.675, 17.734], [0.507, 7.762, 23.758], [1.652, 9.51, 23.332], [9.564, 4.261, 22.234], [6.366, 10.281, 18.728], [8.197, 7.764, 23.707], [8.197, 0.762, 23.705], [4.526, 4.91, 20.034], [7.738, 9.172, 19.774], [4.315, 0.765, 22.23], [8.083, 6.722, 16.538], [5.426, 9.514, 21.942], [8.945, 0.651, 20.082], [8.148, 6.016, 21.748], [6.469, 8.03, 16.765], [3.89, 3.402, 11.114], [6.968, 10.365, 12.58], [2.28, 0.751, 15.2], [3.631, 8.678, 14.867], [10.185, 8.688, 14.804], [9.931, 3.428, 12.192], [7.164, 6.878, 12.652], [0.467, 7.281, 14.231], [8.85, 8.036, 12.552], [3.59, 8.309, 17.62], [6.001, 4.999, 14.584], [6.825, 7.405, 19.773], [1.288, 4.021, 16.784], [3.726, 7.808, 11.885], [6.263, 3.463, 15.214], [2.836, 1.384, 10.124], [1.623, 4.555, 19.134], [8.398, 0.817, 13.54], [1.475, 0.722, 13.468], [4.866, 6.894, 17.165], [3.971, 6.883, 13.587], [8.676, 9.24, 17.911], [10.136, 10.255, 13.875], [10.427, 5.162, 12.827]]}, "run_times": ["melt and quench of 2 cells with the learned potential PET-MAD, 64 runs (168 atoms): 3,478 to 8,667 s each on 4 vCPUs (AMD EPYC).", "r²SCAN relaxation, 128 runs (168 atoms): 98 to 833 s each on 16 vCPUs (AMD EPYC, Intel Xeon).", "HSE06 single point, 4 runs (168 atoms): 520 to 907 s each on 16 vCPUs (AMD EPYC, Intel Xeon)."]}